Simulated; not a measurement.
{"formula": "CsSiBO4", "space_group": "Pna2_1", "property": "spin–orbit splittings at the band edges", "method": {"name": "r²SCAN with spin–orbit coupling", "program": "dft", "known_error": "In our tests on 11 semiconductors with no atom heavier than tellurium, r²SCAN's split-off energies were typically 5% under the measured ones (in Carrier and Wei, arXiv:cond-mat/0403409), while its gaps are usually too narrow, and its spin splittings have had only one test against measurement (Sakano et al., arXiv:1205.3005)."}, "notes": ["The bands, and so the gap, were made self-consistent with spin–orbit coupling, with no atom moved.", "Coordinates of k are in the reciprocal axes of the conventional cell.", "The remaining notes are on the crystal's structure and ground state.", "The gap in r²SCAN is typically 20 to 30% too narrow, by our tests."], "caution": "The crystal's structure or ground state is in some doubt; see the notes after the results.", "structure": {"cell": {"a": 8.909, "b": 8.475, "c": 4.983}, "sites": [["Cs", "4a", -0.0075, 0.1782, 0], ["B", "4a", 0.171, 0.5974, 0.0017], ["Si", "4a", 0.1695, 0.416, 0.502], ["O", "4a", -0.0079, 0.3817, 0.5098], ["O", "4a", 0.2793, 0.9873, 0.7134], ["O", "4a", 0.2805, 0.0385, 0.2374], ["O", "4a", 0.2412, 0.7527, 0.051]], "relaxed_in": "r²SCAN", "starting_structure": "a guess, made by putting other elements into a known structure and scaling its cell"}, "values": {"r²SCAN_gap_without_the_coupling_eV": 6.13, "r²SCAN_gap_with_the_coupling_eV": 6.13, "valence_top_at": "near k = (0, 0, 0.25)", "conduction_bottom_at": "Γ", "valence_spin_splitting_meV": 0, "conduction_spin_splitting_meV": 0, "conduction_spin_splitting_coefficient_α_eV_Å": "under 0.05"}, "ground_state": {"method": "r²SCAN", "program": "dft", "energy_above_hull_meV_per_atom": 19, "magnetic_order": "none"}, "notes_on_the_results": {"notes": ["Without the coupling, neither edge is a threefold level that lies clear of the other bands, so no split-off energy is given.", "Spins at the valence edge: the band's two branches lie within 1 meV of each other. The edge is a valley away from the k-points at which time reversal makes them meet, so it has no linear coefficient. Of such points the band comes nearest to the edge at Γ, 9.6 meV lower, near which its branches part by 2αk, with α of 0.06 eV Å along [1 0 0] and next to nothing across it.", "Spins at the conduction edge: the band's two branches lie within 1 meV of each other. Near Γ they have no splitting that is linear in k, or one with a coefficient under 0.05 eV Å. The fit gives about 0.006, which is too small to be resolved here.", "The remaining notes are on the crystal's structure and ground state.", "The crystal's relaxation moved far from the starting structure."]}, "run_times": {"this_property": ["r²SCAN+SOC single point with band energies (28 atoms, 24 k-points, with a search for the band edges over many further k-points): 1.9 min on 16 vCPUs (Intel Xeon)."]}}